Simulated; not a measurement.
{"formula": "Na2UO4", "space_group": "Pbca", "property": "electric field gradients and quadrupole couplings", "method": {"name": "r²SCAN", "program": "dft", "known_error": "In our tests on 74 crystals, 83 quadrupole couplings of various elements lay typically 10% from the measured ones, and within 25% four times in five, though small ones can be far off."}, "notes": ["The gradients are for atoms at rest. Vzz is the tensor's principal value of largest size. A coupling is the size of eQVzz/h, for the isotope's tabulated quadrupole moment Q (Stone, IAEA, INDC(NDS)-0833, 2021). A site's number counts its element's sites in the structure's order. The gradients are calculated with harder PAW data than usual, which can change the gradients at elements other than U by about a tenth.", "Spin–orbit coupling is left out, which can move the gradients at and beside U. In our tests it moved some heavy elements' by next to nothing, and Bi's in Bi₂Se₃ by over half.", "The remaining notes are on the crystal's structure and ground state.", "A real form can lie above another if it is made at high pressure or temperature. DFT can also misrank two forms, as r²SCAN puts rutile above anatase, and hcp Co above bcc.", "Where empty 5f levels set the gap, that in r²SCAN can be far narrower than a hybrid functional's, and we haven't tested it against measurement.", "With spin–orbit coupling a gap in r²SCAN is usually too narrow, so it needn't be nearer the real one than the gap without."], "caution": "The crystal's structure or ground state is in some doubt; see the notes after the results.", "values": {"sites": {"Na": {"Vzz_1e21_V_per_m2": 0.37, "asymmetry": 0.76, "isotope": "23Na", "quadrupole_coupling_size_MHz": 0.937, "highest_NQR_line_MHz": 0.512}, "U": {"Vzz_1e21_V_per_m2": 44.2, "asymmetry": 0.33, "Vzz_axis": "towards a neighbouring O"}, "O1": {"Vzz_1e21_V_per_m2": 1.67, "asymmetry": 0.24, "isotope": "17O", "quadrupole_coupling_size_MHz": 1.03, "highest_NQR_line_MHz": 0.306}, "O2": {"Vzz_1e21_V_per_m2": -2.24, "asymmetry": 0.53, "isotope": "17O", "quadrupole_coupling_size_MHz": 1.39, "highest_NQR_line_MHz": 0.397}}}, "structure": {"cell": {"a": 5.772, "b": 5.962, "c": 11.674}, "sites": [["Na", "8c", 0.0042, 0.0585, 0.3349], ["U", "4a", 0, 0, 0], ["O", "8c", 0.1141, 0.5401, 0.653], ["O", "8c", 0.2017, 0.7076, 0.9507]], "relaxed_in": "r²SCAN", "starting_structure": "a calculated one from the Materials Project"}, "ground_state": {"method": "r²SCAN", "program": "dft", "energy_above_hull_meV_per_atom": 18, "magnetic_order": "none"}, "notes_on_the_results": {"notes": ["The remaining notes are on the crystal's structure and ground state.", "The crystal lies 18 meV per atom above another structure of this formula, one from the Materials Project in space group Pbam."]}, "run_times": {"this_property": ["r²SCAN single point with electric field gradients (28 atoms, 100 k-points, 800 eV cutoff): 49 s on 16 vCPUs (AMD EPYC)."]}}